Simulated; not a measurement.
{"formula": "Cu2CrS4", "space_group": "P-42m", "property": "relaxed structure and formation energy", "method": {"name": "r²SCAN+rVV10", "program": "dft", "known_error": "On layered crystals in our tests, it missed measured formation enthalpies by 0.08 eV per atom and volumes by 1.9% on average. Its competing phases and elements may have used any of our builds. Put on one zero, their energies agreed within 0.13 meV per atom in nine of ten, but about one magnetic run in fifty ended in another state."}, "notes": ["A learned potential took the relaxation's first steps, and DFT finished it. No distortion of lower symmetry was looked for, except any that an order of spins or orbitals brings, so the crystal may be unstable against one.", "The hull is built from a list of measured and predicted phases of these elements, in the same method. Most of those were relaxed by a learned potential and then loosely by DFT, which in a few left the potential's cell as it was.", "In our tests the cohesive energies of 22 transition metals missed by 0.4 eV per atom on average, and a compound carries its elements' errors in proportion.", "The formation energy is relative to fcc Cu, antiferromagnetic bcc Cr and orthorhombic S₈.", "r²SCAN+rVV10 puts Cu's and Ag's filled d levels too high, so such a compound's gap is typically 0.6 to 1.1 eV too narrow, and can close."], "caution": "Some of these results are doubtful; see the notes after them.", "values": {"formation_energy_eV_per_atom": -0.426, "energy_above_hull_meV_per_atom": 153, "cohesive_energy_eV_per_atom": 3.9, "band_gap_eV": 0.38, "gap_is_direct": false, "least_direct_gap_eV": 0.55, "density_g_per_cm3": 3.67, "volume_Å3_per_atom": 19.85, "magnetic_order": "none", "dimensions_of_bonding": 2, "is_polar": false, "nearest_neighbours_Å": {"Cr–S": 2.12, "Cu–S": 2.25}, "neighbours": {"Cu": "4 S at 2.25 Å and 2 Cr at 2.60 Å [CuS₄ tetrahedron, angles 103 to 116°]", "Cr": "4 S at 2.12 Å and 4 Cu at 2.60 Å [CrS₄ tetrahedron]", "S": "1 Cr at 2.12 Å and 2 Cu at 2.25 Å"}, "shortest_distances_of_other_pairs_Å": {"Cu–Cu": 3.68}, "lowest_mixture_of_other_formulas": [{"formula": "CuCr2S4", "space_group": "Fd-3m", "share_of_atoms": 0.5, "formation_energy_eV_per_atom": -0.902, "structure_is_from": "the Materials Project"}, {"formula": "CuS", "space_group": "R-3m", "share_of_atoms": 0.286, "formation_energy_eV_per_atom": -0.291, "structure_is_from": "our own calculations"}, {"formula": "CuS2", "space_group": "Pnnm", "share_of_atoms": 0.214, "formation_energy_eV_per_atom": -0.214, "structure_is_from": "the Materials Project"}], "energy_above_that_mixture_meV_per_atom": 153}, "structure": {"cell": {"a": 5.207, "c": 5.124}, "sites": [["Cu", "2e", 0.5, 0, 0], ["Cr", "1a", 0, 0, 0], ["S", "4n", 0.2301, 0.2301, 0.2503]], "relaxed_in": "r²SCAN+rVV10", "before_relaxation": {"source": "a calculated one, made by putting other elements into a structure from the Materials Project or the Crystallography Open Database and relaxing it with the learned potential PET-OMat", "space_group": "P-42m", "cell": {"a": 5.278, "c": 5.345}, "sites": [["Cu", "2e", 0.5, 0, 0], ["Cr", "1a", 0, 0, 0], ["S", "4n", 0.2264, 0.2264, 0.2426]]}}, "notes_on_the_results": {"notes": ["With a gap as narrow as this crystal's, r²SCAN+rVV10 can put the wrong valley lowest, as it does in Ge.", "Through its 4 S, Cu shares edges with 2 Cr, and corners with 4 Cu (Cu–S–Cu 110°). Through its 4 S, Cr shares edges with 4 Cu.", "The strongest bonds, judged by their lengths, form layers, and the shortest contact between those is S–S at 3.51 Å.", "Another structure of this formula, one built by analogy with a form of Cu₂WS₄, in space group I-42m, lies 7 meV per atom below the crystal. That structure has a formation energy of −0.434 eV per atom and 19.3 Å³ per atom, and is listed with 7 atoms in its primitive cell. On its own mesh of k-points, that structure's gap is 0.4 eV in r²SCAN+rVV10 (a full calculation, which looks between those k-points, may find it up to 1 eV narrower, or closed).", "The CuS in the mixture lies 8 meV per atom below a measured form, which is in space group P6_3/mmc (COD 9009723).", "The relaxed crystal is itself among the listed phases, one built by analogy with a form of Cu₂WS₄.", "No lower state came from starting with parallel or opposed spins.", "The band gap is indirect, from M to Γ. The least direct gap lies at M."]}, "run_times": {"relaxation_and_ground_state": ["r²SCAN+rVV10 single point, 9 runs: from 5 s (7 atoms, 5×5×5 k-mesh, light settings) to 28 s (14 atoms, 100 k-points, spin-polarised, light settings) on 4 vCPUs, summing to 2.0 min.", "r²SCAN+rVV10 single point, 2 runs (14 atoms, spin-polarised, light settings): 8 s (5×5×5 k-mesh) and 11 s (128 k-points) on 16 vCPUs (AMD EPYC).", "r²SCAN+rVV10 relaxation, 2 runs (7 atoms): 11 s (250 k-points, 2 steps) and 15 s (128 k-points, 6 steps) on 4 vCPUs (AMD EPYC).", "r²SCAN+rVV10 single point with band energies, 2 runs (7 atoms, 150 k-points): 5 s (bands at 6 k-points) and 27 s (bands at 107 k-points) on 4 vCPUs.", "Together these used 17 vCPU-minutes."]}}